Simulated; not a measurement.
{"formula": "Gd3AlO6", "space_group": "Cmc2_1", "property": "spontaneous polarisation and its reversal", "method": {"name": "r²SCAN, by the Berry phase along a path from a relaxed non-polar structure, at 0 K", "program": "The DFT code, with our own scripts for that structure, the path, the branch and the barrier", "known_error": "In our tests on 22 ferroelectric phases, the polarisation at 0 K was typically 28% from the one measured at finite temperature and usually too high, by half or more in all five with barriers under 5 meV per atom. At worst it was 6.6 times the measured one in SrBi₂Ta₂O₉ and 3.5 times in Sn₂P₂S₆, or 1.9 and 2.3 times other published values, which we took up only after seeing those misses. No measurement tests the barrier or the field."}, "notes": ["The polarisation is the change from the reference, a non-polar structure halfway to the reversed crystal, on the one branch that the Berry phase follows over 11 points of a path from there to the crystal, which are interpolated and not relaxed. It is the charge that this route carries, and one that moves other atoms, or turns whole molecules, can give another size or the opposite sign.", "The reference was relaxed with its symmetry held, and is given with its own axes, origin and order of sites.", "The ideal field comes from the path's steepest slope of the energy against the polarisation, with the whole crystal turning over at once. Real crystals switch at far lower fields, by moving the walls between domains, if they don't break down first.", "The remaining notes are on the crystal's structure and ground state.", "The gap in r²SCAN is typically 20 to 30% too narrow, by our tests.", "r²SCAN can choose the wrong magnetic order, or give one to a crystal that really has none."], "caution": "Some of these results are doubtful; see the notes after them.", "values": {"spontaneous_polarisation_μC_per_cm2": 29.6, "switching_barrier_upper_bound_meV_per_atom": 66.5, "polar_well_depth_upper_bound_meV_per_atom": 43.3, "ideal_switching_field_upper_bound_MV_per_cm": 71.6, "its_components_along_the_axes_μC_per_cm2": {"c": -29.6}, "quanta_between_branches_μC_per_cm2": {"c": 31.9}, "shifts_along_the_polarisation_Å": {"Gd1": 0.44, "Gd2": 0.2, "Al": 0.0, "O1": 0.43, "O2": -0.65, "O3": -0.2, "O4": 0.31}, "reference_band_gap_eV": 4.28, "reference_energy_above_the_crystal_meV_per_atom": 43.3, "reference_structure": {"space_group": "P2_1/m", "cell": {"a": 6.779, "b": 5.785, "c": 7.186, "beta": 105.04}, "sites": [["Gd", "2e", 0.09, 0.25, 0.267], ["Gd", "2e", 0.6241, 0.25, 0.8997], ["Gd", "2e", 0.6327, 0.25, 0.4165], ["Al", "2e", 0.1341, 0.25, 0.7842], ["O", "2e", 0.9756, 0.25, 0.9421], ["O", "2e", 0.9884, 0.25, 0.544], ["O", "4f", 0.2988, 0.0049, 0.8305], ["O", "4f", 0.3488, 0.0089, 0.3296]]}}, "structure": {"cell": {"a": 8.952, "b": 11.218, "c": 5.43}, "sites": [["Gd", "4a", 0, 0.1042, 0], ["Gd", "8b", 0.1923, 0.3938, 0.0431], ["Al", "4a", 0, 0.3062, 0.58], ["O", "4a", 0, 0.2861, 0.2573], ["O", "4a", 0, 0.454, 0.7], ["O", "8b", 0.1518, 0.2394, 0.7399], ["O", "8b", 0.16, 0.0142, 0.2737]], "relaxed_in": "r²SCAN", "starting_structure": "a calculated one from the Open Quantum Materials Database"}, "ground_state": {"method": "r²SCAN", "program": "dft", "energy_above_hull_meV_per_atom": 12, "magnetic_order": "antiferromagnetic", "kind_of_order_is_decided_in_this_method": false}, "notes_on_the_results": {"notes": ["The shifts of the crystal's sites run from the reference to the crystal, and are measured from the mean of the O atoms. The largest shift in any direction is 1.21 Å, of O.", "The path has a hump, 48% of the way from the crystal to the reference. It may be far smaller or absent on a better path, and another route could be easier. Without the hump, the barrier would be the reference's own height.", "The path has a gap at every point that was calculated.", "Of four possible references that were found, DFT was given only the one that a learned potential, PET-OMat, chose after relaxing each itself. No value here is the potential's.", "The remaining notes are on the crystal's structure and ground state.", "The magnetic order is undecided, since the lowest states are too close to rank with confidence.", "The gap depends on the order: in r²SCAN and on the same k-points, another state, with a net moment of 7.0 μB per formula unit, has a gap that is 0.08 eV narrower."]}, "run_times": {"this_property": ["The learned potential PET-OMat, screening of polarisation-switching paths (20 atoms, 4 paths): 18 s on 4 vCPUs (Intel Xeon).", "r²SCAN relaxation, 2 runs (20 atoms, spin-polarised): 29 s (36 k-points, 2 steps) and 6.7 min (40 k-points, 11 steps) on 16 vCPUs.", "r²SCAN single point (20 atoms, 150 k-points, spin-polarised): 97 s on 16 vCPUs (Intel Xeon).", "r²SCAN single point with band energies, 2 runs (20 atoms, 150 k-points, spin-polarised): 1.7 min (bands at 100 k-points) and 2.1 min (bands at 15 k-points) on 16 vCPUs.", "r²SCAN single point with Berry-phase polarisation, 13 runs (20 atoms, 80 k-points, spin-polarised): 83 s to 3.4 min each on 16 vCPUs, summing to 27 min.", "Together these used 11 vCPU-hours."]}}